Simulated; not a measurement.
{"formula": "YBO3", "space_group": "Ama2", "property": "relaxed structure and formation energy", "method": {"name": "r²SCAN", "program": "dft", "known_error": "On oxides and halides in our tests, it missed measured formation enthalpies by 0.07 eV per atom and volumes by 1% on average. Its competing phases and elements may have used any of our builds. Put on one zero, their energies agreed within 0.13 meV per atom in nine of ten, but about one magnetic run in fifty ended in another state."}, "notes": ["A learned potential took the relaxation's first steps, and DFT finished it. No distortion of lower symmetry was looked for, except any that an order of spins or orbitals brings, so the crystal may be unstable against one.", "The hull is built from a list of measured and predicted phases of these elements, in the same method. Most of those were relaxed by a learned potential and then loosely by DFT, which in a few left the potential's cell as it was.", "In our tests the cohesive energies of 22 transition metals missed by 0.4 eV per atom on average, and a compound carries its elements' errors in proportion.", "A label such as O1 counts that element's sites, in the structure's order.", "The formation energy is relative to hcp Y (ferromagnetic in r²SCAN, unlike the real metal; the moments lower that metal by about 40 meV per Y atom), α-rhombohedral B and O₂ molecules.", "The gap in r²SCAN is typically 20 to 30% too narrow, by our tests."], "structure": {"cell": {"a": 8.481, "b": 6.446, "c": 4.325}, "sites": [["Y", "4a", 0, 0, 0], ["B", "4b", 0.25, 0.1377, 0.4349], ["O", "4b", 0.25, 0.0743, 0.1334], ["O", "8c", 0.104, 0.1703, 0.5681]], "relaxed_in": "r²SCAN", "before_relaxation": {"source": "a calculated one from the Materials Project", "space_group": "Ama2", "cell": {"a": 8.412, "b": 6.57, "c": 4.455}, "sites": [["Y", "4a", 0, 0, 0], ["B", "4b", 0.25, 0.1371, 0.4477], ["O", "4b", 0.25, 0.0721, 0.1529], ["O", "8c", 0.1021, 0.1715, 0.5793]]}}, "values": {"formation_energy_eV_per_atom": -3.29, "energy_above_hull_meV_per_atom": 86, "cohesive_energy_eV_per_atom": 7.06, "band_gap_eV": 5.21, "gap_is_direct": false, "least_direct_gap_eV": 5.66, "density_g_per_cm3": 4.15, "volume_Å3_per_atom": 11.82, "magnetic_order": "none", "dimensions_of_bonding": 3, "is_polar": true, "nearest_neighbours_Å": {"B–O": 1.37, "Y–O": 2.25}, "neighbours": {"Y": "8 O (6 at 2.25 to 2.34 and 2 at 2.83 Å) [distorted YO₈ cube]", "B": "3 O (1 at 1.37 and 2 at 1.38 Å)", "O1": "1 B at 1.37 Å and 2 Y at 2.25 Å", "O2": "1 B at 1.38 Å and 3 Y (1 at 2.32, 1 at 2.34 and 1 at 2.83 Å)"}, "shortest_distances_of_other_pairs_Å": {"Y–B": 2.97, "Y–Y": 3.88}, "lowest_mixture_of_other_formulas": [{"formula": "Y2B4O9", "space_group": "P-1", "share_of_atoms": 0.75, "formation_energy_eV_per_atom": -3.103, "structure_is_by_analogy": true}, {"formula": "Y2O3", "space_group": "Ia-3", "share_of_atoms": 0.25, "formation_energy_eV_per_atom": -3.871, "structure_is_from": "the Materials Project"}], "energy_above_that_mixture_meV_per_atom": 5}, "measured": ["Measured on YBO3 (Cmcm): volume 10.89 Å³/atom (diffraction)."], "notes_on_the_results": {"notes": ["Through its 8 O, Y shares edges with 6 Y and 2 B, and corners with 2 Y and 4 B. Through its 3 O, B shares edges with 2 Y, and corners with 4 Y.", "The crystal lies 86 meV per atom above another structure of this formula, one from the Materials Project in space group Cmcm. That structure has a formation energy of −3.377 eV per atom and 10.9 Å³ per atom, and is listed with 30 atoms in its primitive cell. On its own mesh of k-points, that structure's gap is 5.9 eV in r²SCAN.", "No moments survive from a start with parallel spins.", "The band gap is indirect, from a point near k = (0, 1, 0.23) to Γ. The least direct gap lies at a point near k = (0, 0, 0.56). Here k is in the reciprocal axes of the conventional cell."]}, "run_times": {"relaxation_and_ground_state": ["The learned potential PET-MAD, first guess at the structure, which DFT may not use (10 atoms): 15 s on 4 vCPUs (AMD EPYC).", "r²SCAN single point, 2 runs (10 atoms): 15 s (288 k-points) and 20 s (108 k-points, spin-polarised) on 4 vCPUs (Intel Xeon).", "r²SCAN relaxation (10 atoms, 108 k-points, 7 steps): 26 s on 4 vCPUs (Intel Xeon).", "r²SCAN single point with band energies, 3 runs (10 atoms, 108 k-points): from 13 s (bands at 10 k-points) to 22 s (bands at 105 k-points) on 4 vCPUs (Intel Xeon), summing to 51 s.", "Together these used 8.5 vCPU-minutes."]}}